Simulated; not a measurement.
{"formula": "AgTiWO6", "space_group": "C2/c", "property": "electric field gradients and quadrupole couplings", "method": {"name": "r²SCAN", "program": "dft", "known_error": "In our tests on 74 crystals, none a known magnet or with a U, 83 quadrupole couplings lay typically 10% from the measured ones, but small ones can be far off, and in four salts with nearly degenerate d orbitals Fe's Mössbauer splittings were mostly 1.6 to 3 times too large."}, "notes": ["The gradients are for atoms at rest. Vzz is the tensor's principal value of largest size. A coupling is the size of eQVzz/h, for the isotope's tabulated quadrupole moment Q (Stone, IAEA, INDC(NDS)-0833, 2021). A site's number counts its element's sites in the structure's order.", "Spin–orbit coupling is left out, which can move the gradients at and beside W. In our tests it moved some heavy elements' by next to nothing, and Bi's in Bi₂Se₃ by over half.", "We haven't compared a gradient at W with measurement, so the known error doesn't cover it.", "The gradients are those of the magnetic state, whose order, uneven filling of the orbitals or slight distortion can give a site a gradient or an asymmetry that the structure's symmetry forbids. Where it makes a site's atoms differ, the largest is given. An NQR line leaves out the hyperfine field of that order, which would split it.", "The remaining notes are on the crystal's structure and ground state.", "r²SCAN can choose the wrong magnetic order, or give one to a crystal that really has none."], "caution": "Some of these results are doubtful; see the notes after them.", "values": {"sites": {"Ag": {"Vzz_1e21_V_per_m2": -10.9, "asymmetry": 0.36}, "Ti": {"Vzz_1e21_V_per_m2": 2.11, "asymmetry": 0.35, "Vzz_axis": "at 81° to its shortest bond (to O)", "isotope": "49Ti", "quadrupole_coupling_size_MHz": 12.6, "highest_NQR_line_MHz": 2.67}, "W": {"Vzz_1e21_V_per_m2": 16.4, "asymmetry": 0.9}, "O1": {"Vzz_1e21_V_per_m2": 5.27, "asymmetry": 0.18, "isotope": "17O", "quadrupole_coupling_size_MHz": 3.26, "highest_NQR_line_MHz": 0.973}, "O2": {"Vzz_1e21_V_per_m2": 5.65, "asymmetry": 0.32, "isotope": "17O", "quadrupole_coupling_size_MHz": 3.5, "highest_NQR_line_MHz": 1.03}, "O3": {"Vzz_1e21_V_per_m2": 2.29, "asymmetry": 0.79, "isotope": "17O", "quadrupole_coupling_size_MHz": 1.42, "highest_NQR_line_MHz": 0.388}}}, "structure": {"cell": {"a": 5.068, "b": 9.026, "c": 9.503, "beta": 92.33}, "sites": [["Ag", "4a", 0, 0, 0], ["Ti", "4e", 0, 0.3596, 0.25], ["W", "4e", 0, 0.692, 0.25], ["O", "8f", 0.148, 0.4688, 0.8581], ["O", "8f", 0.1847, 0.1581, 0.8645], ["O", "8f", 0.1995, 0.2189, 0.358]], "relaxed_in": "r²SCAN", "starting_structure": "a calculated one from the Alexandria database"}, "ground_state": {"method": "r²SCAN", "program": "dft", "energy_above_hull_meV_per_atom": 69, "magnetic_order": "antiferromagnetic", "kind_of_order_is_decided_in_this_method": false}, "notes_on_the_results": {"notes": ["Where the asymmetry is near 1, Vzz's sign and axis say little.", "The remaining notes are on the crystal's structure and ground state.", "The crystal's relaxation began in space group P-31c with 18 atoms in the primitive cell, and didn't keep that symmetry.", "The magnetic order is undecided, since the states that were compared may fill their orbitals differently.", "Against the structure on which the magnetic orders were first compared, the lowest one's relaxation strains the crystal by up to 2.4% and shifts atoms by up to 0.33 Å.", "Without a U, the gap in r²SCAN of a compound with moments on an open d shell can be several times too narrow."]}, "run_times": {"this_property": ["r²SCAN single point with electric field gradients (36 atoms, 384 k-points, spin-polarised): 96 s on 16 vCPUs (AMD EPYC)."]}}